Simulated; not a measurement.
{"formula": "ZrAl2B6", "space_group": "P6/mmm", "property": "relaxed structure and formation energy", "method": {"name": "r²SCAN", "program": "dft", "known_error": "On alloys and other crystals with few anions or none in our tests, it missed measured formation enthalpies by 0.05 eV per atom and volumes by 1.5% on average. Its competing phases and elements may have used any of our builds. Put on one zero, their energies agreed within 0.13 meV per atom in nine of ten, but about one magnetic run in fifty ended in another state."}, "notes": ["A learned potential took the relaxation's first steps, and DFT finished it. No distortion of lower symmetry was looked for, except any that an order of spins or orbitals brings, so the crystal may be unstable against one.", "The hull is built from a list of measured and predicted phases of these elements, in the same method. Most of those were relaxed by a learned potential and then loosely by DFT, which in a few left the potential's cell as it was.", "In our tests the cohesive energies of 22 transition metals missed by 0.4 eV per atom on average, and a compound carries its elements' errors in proportion.", "The states at the Fermi level are averaged over about 0.1 eV.", "The formation energy is relative to ω-Zr (lower in r²SCAN than its usual form), fcc Al and α-rhombohedral B.", "Our list of phases has no other structure of this formula, so none was compared."], "structure": {"cell": {"a": 5.283, "c": 3.412}, "sites": [["Zr", "1a", 0, 0, 0], ["Al", "2c", "1/3", "2/3", 0], ["B", "6k", 0.3377, 0, 0.5]], "relaxed_in": "r²SCAN", "before_relaxation": {"source": "a calculated one from the Alexandria database", "space_group": "P6/mmm", "cell": {"a": 5.312, "c": 3.412}, "sites": [["Zr", "1a", 0, 0, 0], ["Al", "2c", "1/3", "2/3", 0], ["B", "6k", 0.3375, 0, 0.5]]}}, "values": {"formation_energy_eV_per_atom": -0.301, "energy_above_hull_meV_per_atom": 95, "cohesive_energy_eV_per_atom": 5.86, "band_gap_eV": 0.0, "states_at_fermi_level_per_eV_per_atom": 0.16, "unenhanced_sommerfeld_coefficient_mJ_per_K2_per_mol_of_atoms": 0.37, "density_g_per_cm3": 4.23, "volume_Å3_per_atom": 9.16, "magnetic_order": "none", "dimensions_of_bonding": 3, "is_polar": false, "nearest_neighbours_Å": {"B–B": 1.71, "Al–B": 2.44, "Zr–B": 2.47}, "neighbours": {"Zr": "12 B at 2.47 Å, 6 Al at 3.05 Å and 2 Zr at 3.41 Å", "Al": "12 B at 2.44 Å, 3 Zr at 3.05 Å and 3 Al at 3.05 Å", "B": "3 B (1 at 1.71 and 2 at 1.78 Å), 4 Al at 2.44 Å and 2 Zr at 2.47 Å"}, "lowest_mixture_of_other_formulas": [{"formula": "Al23B50", "space_group": "P-1", "share_of_atoms": 0.649, "formation_energy_eV_per_atom": -0.065, "structure_is_from": "the Materials Project"}, {"formula": "ZrB2", "space_group": "P6/mmm", "share_of_atoms": 0.333, "formation_energy_eV_per_atom": -1.063, "structure_is_from": "the Materials Project"}, {"formula": "Al", "share_of_atoms": 0.018}], "energy_above_that_mixture_meV_per_atom": 95}, "notes_on_the_results": {"notes": ["No moments survive from a start with parallel spins.", "Its electrons could fill whole bands, but these overlap the next by at least 1.85 eV."]}, "run_times": {"relaxation_and_ground_state": ["The learned potential PET-MAD, first guess at the structure, which DFT may not use (9 atoms): 11 s on 4 vCPUs (AMD EPYC).", "r²SCAN single point, 4 runs (9 atoms): from 7 s (490 k-points, light settings) to 10 s (1,500 k-points) on 4 vCPUs (Intel Xeon), summing to 35 s.", "r²SCAN relaxation (9 atoms, 539 k-points, 7 steps): 12 s on 4 vCPUs (Intel Xeon).", "r²SCAN relaxation (9 atoms, 1,500 k-points, 5 steps): 8 s on 16 vCPUs (Intel Xeon).", "r²SCAN single point with band energies (9 atoms, 768 k-points, bands at 222 k-points): 9 s on 4 vCPUs (Intel Xeon).", "Together these used 6.6 vCPU-minutes."]}}